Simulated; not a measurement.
{"formula": "Np2Se", "space_group": "P-3m1", "property": "band gap", "method": {"name": "HSE06, without phonons or spin–orbit coupling", "program": "dft", "known_error": "In our tests HSE06 left no gap in two magnets that are measured to have one of about 1 eV or more."}, "notes": ["The calculation keeps the crystal's symmetry, so it could miss a gap that needs orbitals or charges to order, or atoms to pair.", "The remaining notes are on the crystal's structure and ground state.", "A partly filled 5f shell has several states in r²SCAN, and a calculation can end in one that is up to 0.1 eV per atom above the lowest, with another gap and another ranking of the magnetic orders. In our tests, r²SCAN's volumes for metals with moments on uranium, plutonium or americium ran from 6% too small to 15% too large.", "The ground state's moments on neptunium are the spins alone, without the orbital moments that spin–orbit coupling brings. The real moments on neptunium, and their order, may be quite different, and in many such metals they vanish.", "DFT can miss strong correlation in the 5f bands of neptunium, so the real states at the Fermi level may be quite different."], "caution": "Some of these results are doubtful; see the notes after them.", "values": {"band_gap_eV": 0.0}, "structure": {"cell": {"a": 3.563, "c": 5.422}, "sites": [["Np", "2d", "1/3", "2/3", 0.376], ["Se", "1a", 0, 0, 0]], "relaxed_in": "r²SCAN", "starting_structure": "a calculated one, made by putting other elements into a structure from the Materials Project or the Crystallography Open Database and relaxing it with the learned potential PET-OMat"}, "ground_state": {"method": "r²SCAN", "program": "dft", "energy_above_hull_meV_per_atom": 151, "band_gap_eV": 0.0, "band_gap_with_spin_orbit_eV": 0.0, "magnetic_order": "antiferromagnetic"}, "notes_on_the_results": {"notes": ["The moments change markedly in HSE06: one on Np is 2.40 μB, against 1.50 μB in r²SCAN.", "The remaining notes are on the crystal's structure and ground state.", "Only some starts reach its moments, and DFT often gives such a metal moments that the real one lacks, so this one's may not be real.", "Spin–orbit coupling takes the ground state's density of states at the Fermi level from 0.32 to 0.13 per eV per atom.", "Spin–orbit coupling takes the ground state's largest spin moment from 1.50 to 0.93 μB."]}, "run_times": {"this_property": ["HSE06 single point with band energies (3 atoms, 288 k-points, bands at 4 k-points, spin-polarised): 8.0 min on 16 vCPUs (Intel Xeon).", "PBEsol+U single point, 3 runs (3 atoms, 48 k-points, spin-polarised): 8 to 9 s each on 4 vCPUs (Intel Xeon), summing to 26 s.", "PBEsol+U search for the lowest filling of the orbitals (3 atoms, 48 k-points, spin-polarised, light settings): 37 s on 4 vCPUs (Intel Xeon).", "HSE06 single point, with its SCF unconverged (3 atoms, 288 k-points, spin-polarised): 13 s on 16 vCPUs (AMD EPYC).", "HSE06 single point (3 atoms, 288 k-points, spin-polarised): 1.7 min on 16 vCPUs (Intel Xeon).", "Together these used 2.7 vCPU-hours."]}}